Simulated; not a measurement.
{"step": "Ru(CH2CHCHCH2)(PhEt)* → Ru(CH2CHCHCH)(PhEt)* + H*", "abbreviations": {"PhEt": "ethylbenzene, C8H10"}, "face": "Ru(0001)", "about": "Part of a network of reactions for the thermal atomic layer deposition of Ru on itself. The slab was cut from the crystal at rev-vdW-DF2's lattice (a = 2.711, c = 4.276 Å), and is 6.4 Å thick, with its lowest 50% of atoms held. In rev-vdW-DF2's tests of this slab with Cl, CO and an adatom, a finer k-mesh than the energies' moved an energy of adsorption by up to 0.01 eV (0.5%), a wider cell (where the site was the same) by 0.01 eV (0.6%), and more held layers by 0.07 eV (3.3%), where the percentages are of those energies' mean size.", "method": "Plane-wave PAW DFT in our DFT code. rev-vdW-DF2 made the structures and vibrations, from starts that learned potentials proposed, and r²SCAN+rVV10, optB88-vdW and RPBE are single points on those structures. optB88-vdW is close kin to rev-vdW-DF2, so their agreement shows little, and RPBE has no dispersion, so it binds large fragments too weakly. A star marks what is adsorbed. Each fragment is alone in its cell on a clean face, where a film that grows is crowded and rough. Energies are electronic, with no zero-point energy unless they say so. The slab is Ru100, with its lowest 50 atoms held, in a cell of 1.59 nm² by 25 Å, with a dipole correction. Its k-mesh is 2×2 shifted for structures and 3×3 shifted for energies, which are extrapolated from a Gaussian smearing of 0.2 eV. Each energy had a search for lower electronic states. rev-vdW-DF2's also tested for a magnet, and the other methods have spin only where it found one. Wavenumbers are with the slab held still, so by the reduced mass the stretch of a bond to one of its atoms is too low, by up to about half where that atom is much the lighter. Reactants and products are each at their lowest found, and apart, from runs that aren't among those timed here. For a metal complex that any cycle doses, a whole silane, H2, O2, O3 and N2O, that is only among the forms in which it lands from the gas. Free molecules and solids were relaxed in rev-vdW-DF2 too, in cells and meshes of their own, and each method has one cutoff for them and the slab. Atoms count as bonded within 1.22 times the sum of their covalent radii plus 0.1 Å, and hollows of different stacking aren't told apart.", "search": "The learned potential PET-MAD began 18 scans and 40 guesses with the bonds half made, and refined the lowest, which it also tried at 24 other places. Another learned potential climbed from 32 copies of the lowest tops. A second search began from a low pose of Ru(CH2CHCHCH2)(PhEt)* that DFT had relaxed, and DFT also tried pulling that apart. DFT tried 6 of the lowest paths, and a lower one may exist. Moves between sites and conformers are taken to be faster than the step. One calculator jumped between all these structures, which is the likely cause of any warning on its trajectory's energy.", "known_errors": ["Against 15 barriers of small molecules on Ru, Rh, Ir and NiAl, derived from measurements (three are those of functionals that match molecular beams, one of them RPBE), the mean absolute error was 0.41 eV (46% of the mean size) in rev-vdW-DF2, 0.50 (55%) in r²SCAN+rVV10, 0.35 (39%) in optB88-vdW and 0.16 (18%) in RPBE. On average rev-vdW-DF2 put the 7 from the gas 0.56 eV (77%) too low, the 5 splittings on the surface 0.29 eV (31%) too low and the 3 recombinations 0.28 eV (22%) too high. In rev-vdW-DF2, 29 differences between them of over 0.2 eV (0.87 on average) were 58% off, and 86% had the right sign. So rev-vdW-DF2 missed our pass mark (0.2 eV and 25%, with differences under 50% off and 85% right in sign). RPBE met it. Trends between faces are barely tested. No measured case had a halogen, a precursor or a large ligand, or was on Mo or a silicide.", "In all 26 whole reactions that were checked against tabulated enthalpies (of metal halides, carbonyls and RuO₄), all four methods put the way from the gaseous precursor to the film too far uphill, by a mean 1.6 to 1.9 eV a molecule (47% to 57% of the mean size). Their spread doesn't show this error, and how it's shared among the steps is unknown.", "A random 162 steps were searched again on PET-MAD alone, about three times as hard and from another seed. In rev-vdW-DF2 its top was over 0.1 eV lower (about 14% of a typical barrier) in 24, and that much higher in 11. Only 10 of the lower ones were converged saddles that lead to the products, and those were at most 0.5 eV lower.", "As a test of the program alone, VASP made r²SCAN+rVV10 single points on the same structures for 1099 steps of smaller fragments without spin. Its barriers differed from our DFT code's by a mean 0.004 eV (0.6% of their mean size), and by at most 0.03."], "outcome": "The top is a saddle that was converged on DFT's forces, with a negative curvature along its mode. DFT relaxations from its two sides gave the structures before and after it. Those could stop at 0.05 eV/Å, so either may be a shelf and no true minimum.", "top_above_the_reactants_eV": {"rev-vdW-DF2": 0.45, "r²SCAN+rVV10": 0.45, "optB88-vdW": 0.56, "RPBE": 0.59, "range": "0.14 eV, 27% of their mean size (0.11 eV without RPBE)"}, "top_above_the_free_molecule_eV": {"rev-vdW-DF2": -3.07, "r²SCAN+rVV10": -3.56, "optB88-vdW": -2.86, "RPBE": -0.15, "range": "3.41 eV, 141% of their mean size (0.70 eV without RPBE)", "signs": "agree"}, "reaction_energy_eV": {"rev-vdW-DF2": -0.72, "r²SCAN+rVV10": -0.77, "optB88-vdW": -0.7, "RPBE": -0.8, "range": "0.10 eV, 13% of their mean size (0.07 eV without RPBE)", "signs": "agree"}, "rates": {"about": "By transition-state theory, at kT/h over the highest in free energy of the top and the two sides, with no tunnelling, diffusion or count of equivalent paths. Where two fragments meet, a constant is per site, and is to be multiplied by both coverages. The adsorbate's atoms vibrate harmonically on a rigid slab, with imaginary modes and those under 50 cm⁻¹ raised to that, which understates the entropy of what is loosely bound.", "°C": [200, 300, 400], "forward": {"rev-vdW-DF2_zero_point_change_to_the_top_eV": -0.15, "rev-vdW-DF2_prefactor_over_the_top_at_300_°C_per_s": "2.2e+12", "log10_rate_constant_per_s": {"rev-vdW-DF2": [9.0, 9.7, 10.1], "r²SCAN+rVV10": [9.1, 9.7, 10.1], "optB88-vdW": [7.9, 8.8, 9.3], "RPBE": [7.5, 8.4, 9.1], "range": [1.6, 1.3, 1.0], "range_without_RPBE": [1.2, 0.9, 0.8]}}, "backward": {"rev-vdW-DF2_zero_point_change_to_the_top_eV": -0.08, "rev-vdW-DF2_prefactor_over_the_top_at_300_°C_per_s": "6.1e+12", "log10_rate_constant_per_s": {"rev-vdW-DF2": [1.0, 3.1, 4.6], "r²SCAN+rVV10": [0.5, 2.7, 4.3], "optB88-vdW": [0.1, 2.4, 4.0], "RPBE": [-1.3, 1.2, 3.0], "range": [2.3, 1.9, 1.6], "range_without_RPBE": [0.9, 0.7, 0.6]}}, "from_the_gas": {"about": "Of an ideal gas that is trapped at every collision, and then either leaves or takes this step, on 15 sites a nm².", "collisions_per_site_and_s_at_10_Pa": [5000.0, 4500.0, 4200.0], "log10_chance_per_collision": {"rev-vdW-DF2": [0.0, 0.0, 0.0], "r²SCAN+rVV10": [0.0, 0.0, 0.0], "optB88-vdW": [0.0, 0.0, 0.0], "RPBE": [-1.9, -2.5, -2.8], "range": [1.9, 2.5, 2.8], "range_without_RPBE": [0.0, 0.0, 0.0]}}}, "in_rev-vdW-DF2": {"apart": {"Ru(CH2CHCHCH2)(PhEt)*": "Ru to 3 Ru; C to 1 Ru (×6)", "Ru(CH2CHCHCH)(PhEt)*": "Ru to 3 Ru; C to 2 Ru; H to 1 Ru; C to 1 Ru (×2)", "H*": "H to 3 Ru"}, "along_the_path": {"before": {"eV_against_the_top_on_the_structures_mesh": -0.25, "parting_C9–H11_Å": 1.12, "bonded": "Ru to 3 Ru; C to 1 Ru (×6)"}, "top": {"eV_against_the_top_on_the_structures_mesh": 0.0, "parting_C9–H11_Å": 1.51, "bonded": "Ru to 3 Ru; C to 1 Ru (×7); H to 1 Ru"}, "after": {"eV_against_the_top_on_the_structures_mesh": -0.66, "parting_C9–H11_Å": 2.81, "bonded": "Ru to 3 Ru; C to 2 Ru; H to 3 Ru; C to 1 Ru (×6)"}}, "at_the_top": {"bonds_to_the_slab_Å": {"Ru1–Ru(s)": [2.5, 2.56, 2.78], "C9–Ru(s)": [2.13], "H11–Ru(s)": [1.67], "C19–Ru(s)": [2.26], "C20–Ru(s)": [2.24], "C22–Ru(s)": [2.17], "C24–Ru(s)": [2.22], "C26–Ru(s)": [2.28], "C28–Ru(s)": [2.26]}, "own_bonds_Å": {"Ru1–C2": 2.2, "Ru1–C5": 2.17, "C2–C5": 1.42, "Ru1–C7": 2.15, "C5–C7": 1.43, "Ru1–C9": 2.29, "C7–C9": 1.45, "C12–C16": 1.53, "C16–C19": 1.51, "C19–C20": 1.43, "Ru1–C22": 2.46, "C20–C22": 1.48, "Ru1–H23": 1.9, "C22–H23": 1.16, "C22–C24": 1.48, "C24–C26": 1.43, "C19–C28": 1.46, "C26–C28": 1.46}, "bader_charge_e": -0.54, "bader_charges_e": {"Ru1": 0.37, "C2": -0.14, "C5": -0.09, "C7": -0.09, "C9": -0.27, "C12": 0.03, "C16": 0.04, "C19": -0.08, "C20": -0.11, "C22": -0.15, "C24": -0.11, "C26": -0.1, "C28": -0.12}, "work_function_eV": {"clean": 5.29, "with_it": 4.16}, "d_band_centre_of_the_bonded_atoms_when_clean_eV": -1.46, "largest_move_of_a_slab_atom_Å": 0.14, "wavenumbers_cm-1": "775i 43 47 76 86 97 135 136 143 149 167 203 207 208 308 316 336 363 365 390 392 425 453 456 473 519 540 555 620 660 702 703 739 778 796 838 840 850 865 871 904 909 912 928 946 983 991 1025 1029 1035 1106 1133 1137 1165 1190 1219 1222 1229 1267 1291 1338 1351 1354 1358 1371 1384 1398 1426 1440 1445 1458 1822 2325 2701 2913 2944 2977 2998 3009 3011 3018 3026 3028 3039 3049 3065 3100", "structure_Å": "Ru1 0.00 0.00 2.14; C2 -0.89 0.57 4.06; H3 -1.89 0.94 3.82; H4 -0.32 1.21 4.74; C5 -0.59 -0.82 4.06; H6 0.19 -1.24 4.71; C7 -1.10 -1.63 3.00; H8 -0.75 -2.66 2.89; C9 -2.03 -1.05 2.07; H10 -2.75 -0.34 2.50; H11 -2.92 -2.21 1.68; C12 6.12 0.43 4.31; H13 5.22 0.09 4.84; H14 6.27 1.50 4.54; H15 6.99 -0.12 4.70; C16 5.97 0.20 2.80; H17 5.87 -0.88 2.60; H18 6.92 0.52 2.30; C19 4.79 0.94 2.22; C20 3.52 0.29 2.16; H21 3.47 -0.75 2.51; C22 2.23 1.02 2.13; H23 1.56 0.65 3.00; C24 2.36 2.50 2.17; H25 1.49 3.06 2.53; C26 3.63 3.14 2.18; H27 3.68 4.19 2.50; C28 4.88 2.40 2.14; H29 5.74 2.86 2.65; Ru(s) 1.51 0.56 0.14; Ru(s) 0.21 -1.79 0.02; Ru(s) -1.18 0.55 -0.01; Ru(s) -2.54 -1.76 0.12; Ru(s) 4.26 0.50 0.06; Ru(s) 2.84 2.96 0.05; Ru(s) 5.57 2.90 0.05"}}, "notes": ["Whatever has over nine atoms other than H is in a wider cell than the rest. Each energy is taken against its own cell's clean slab."], "doubts": ["Some of these results are doubtful; see the notes after them."], "notes_on_the_results": {"doubts": ["Ru(CH2CHCHCH2)(PhEt)* is 0.16 eV higher in rev-vdW-DF2 in the lowest pose found with no bond past the usual limit."]}, "run_times": ["a search for a fragment's poses with the learned potential PET-MAD (129 atoms): 1,349 s on 16 vCPUs (AMD EPYC).", "a search for a step's saddles with the learned potential PET-MAD, 2 runs (129 atoms): 1,036 to 1,887 s each on 16 vCPUs (AMD EPYC, Intel Xeon).", "rev-vdW-DF2 search for a saddle and its ends in our DFT code, with the learned potential PET-MAD choosing the steps, 4 runs (129 atoms): 1,436 to 5,742 s each on 16 vCPUs (AMD EPYC, Intel Xeon).", "rev-vdW-DF2 relaxation of a slab in our DFT code (100 atoms): 82 s on 16 vCPUs (AMD EPYC).", "rev-vdW-DF2 single point on a slab in our DFT code, with a search for lower electronic states, 3 runs (100 to 129 atoms): 47 to 779 s each on 16 vCPUs (AMD EPYC).", "r²SCAN+rVV10 single point on a slab in our DFT code, with a search for lower electronic states, 2 runs (100 to 129 atoms): 266 to 583 s each on 16 vCPUs (AMD EPYC, Intel Xeon).", "optB88-vdW single point on a slab in our DFT code, with a search for lower electronic states, 2 runs (100 to 129 atoms): 78 to 147 s each on 16 vCPUs (AMD EPYC).", "RPBE single point on a slab in our DFT code, with a search for lower electronic states, 2 runs (100 to 129 atoms): 54 to 110 s each on 16 vCPUs (AMD EPYC).", "searches for saddles and their ends with a learned potential, and not DFT (129 atoms): 8 s on one shared H100.", "rev-vdW-DF2 force constants of an adsorbate by finite differences in our DFT code, 5 runs (129 atoms): 1,639 to 4,937 s each on 16 vCPUs (AMD EPYC, Intel Xeon)."]}